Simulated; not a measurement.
{"property": "the formation energy and dipole of a step, from a vicinal face", "crystal": "NiSi₂, in the fluorite structure", "terrace": "(111)", "step": "the open step along [11-2]", "vicinal_face": "(132)", "PBEsol_sizes_ang": {"terraces' width": 7.63, "step's period": 6.6, "step's height": 3.11}, "series": ["The open step along [11-2] on NiSi₂(111), by the terraces' width", "The open step along [11-2] between (111) terraces, on the (132) faces of fluorite crystals, by the crystal"], "method": "Plane-wave PAW DFT in VASP 6.6.1, in r²SCAN+rVV10, PBEsol, RPBE and LDA, with the datasets Si and Ni (made for PBE), a cutoff of 400 eV and 0.3 eV of first-order Methfessel–Paxton smearing, from which the energies are extrapolated to none. In rVV10, b is 11.95. PBEsol relaxed the atoms, keeping their symmetry, until no force passed 0.009 eV/Å, with rough real-space projectors and 16 k-points in the whole zone. Each method's energy is a single point on that structure, stretched to the method's own bulk lattice, on 70 k-points in PBEsol and as dense a mesh in the others. Each slab's energy includes a small correction for the truncation of its Ewald sum. The runs have no spin. There is no spin–orbit, zero-point or thermal term. No reconstruction was tried, though some real faces and edges have one.", "definitions": "A vicinal face is a regular staircase of terraces and steps, each one layer high. The step's energy is the face's energy less that of its terraces, for each period or length of step, so it includes the steps' interaction at this spacing. The terraces' part is read from a straight line through the energies of relaxed flat slabs of 3 to 8 layers, whose single points have 841 k-points, at as many Ni atoms for the area projected on the terrace. That fit, and the mean that gives the terrace's work function, weight the thicker slabs more. A layer is the three atomic planes Si–Ni–Si, and the terrace ends in a whole one. The edge can end at different rows of atoms, and 3 such endings are given, from the lowest in PBEsol up. Each is the one that lacks fewest neighbours for its composition, of those in which each of the layer's planes ends in a whole row. Compositions that are off by 1.5 atoms or more in each period weren't tried, nor edges with a singly bonded atom. No edge with partly filled rows or swapped atoms was tried. An edge with more or less Si has an energy that depends on the chemical potentials. It's given midway between the limits that the pure elements set at 0 K, and at each limit, though other compounds may narrow that range. The dipole is the fall in the work function from the flat terrace's, times the face's area for each period of step and the vacuum's permittivity, and is positive with its positive end outward. Each slab was cut from the bulk crystal with a centre of inversion, so that its two faces are alike, and no atom is held. Lengths are in Å, and atoms are listed from the outermost in. Neighbours are those within 2.80 Å as cut. An atom's move and the mean change in its distances to them are from the slab as cut. Its d centre is the mean energy of its filled d states, relative to the Fermi level.", "known_errors": "This method missed our check against 13 measured step energies, some of which are free energies at high temperature. r²SCAN+rVV10's median error was 17% (PBEsol 11%, LDA 14%, RPBE 41%), within our mark of 20%, but only 61% of clearly different pairs came in the right order, where we asked for 80%. Its eight values on Cu, Ag, Pt and Pb were all within 20%, and two on TiN(100) within 31%. On Nb(110) it was five times the measured value, whose surface probably held oxygen. Its dipoles were 28% under the measured one on Cu(111), and 76% under on Pt(111). In PBEsol tests, steps' energies on Cu(111), Cu(100), Ru(0001), Mo(110) and Ir(111) stayed within ±1.5% in slabs 16 to 24 Å thick. Al's were up to 17% higher at 18 Å than at 24 Å with a denser k-mesh and wider smearing, and their dipoles were up to 3.5 times as large, or of the other sign. From 24 to 36 Å, four of Al's then stayed within ±3%, though their dipoles still moved by 10 to 28%. One on Ir(110) varied by ±9% from 18 to 30 Å, one on Pb(100) by ±10% from 18 to 24 Å, and one on Pb(111) by ±13% from 18 to 36 Å. On wide terraces of Cu and Ag, a k-mesh 1.7 times as dense each way moved them by 1 to 3%. Relaxing in each method moved those on Cu, Ru, Mo and TiN(100) by at most 0.5%. None of 13 steps found a lower structure when shaken in a cell twice as long.", "endings": [{"ending": "the first, in which the atom with fewest neighbours is Si, with 5, and each period has no excess of either element", "step_energy_meV_per_period": {"r²SCAN+rVV10": 1177, "PBEsol": 1209, "RPBE": 929, "LDA": 1261}, "step_energy_meV_per_ang": {"r²SCAN+rVV10": 178.7, "PBEsol": 183.1, "RPBE": 138.5, "LDA": 192.0}, "agreement": "The methods agree on its sign, and their range is 29% of their mean.", "changes_in_PBEsol's_energy_per_period_in_numerical_checks": {"a slab about 13 Å thick in place of 18": "+3 meV (0%)", "a k-mesh about 1.25 times as coarse each way": "+4 meV (0%)", "the two flat slabs of the nearest thicknesses in place of the line through all": "-31 meV (3%)"}, "trial_with_spin": "In r²SCAN+rVV10, on the relaxation's k-mesh and begun with 1 μB on each transition-metal atom, the thinner slab kept no moment over 0.05 μB.", "vicinal_face's_surface_energy_J_per_m2": {"r²SCAN+rVV10": 1.604, "PBEsol": 1.491, "RPBE": 1.093, "LDA": 1.562}, "vicinal_face's_work_function_eV": {"r²SCAN+rVV10": 4.91, "PBEsol": 4.82, "RPBE": 4.66, "LDA": 4.98}, "step_dipole_debye_per_period": {"r²SCAN+rVV10": -0.334, "PBEsol": -0.359, "RPBE": -0.27, "LDA": -0.401}, "change_in_PBEsol's_dipole_on_the_thinner_slab": "-0.026 debye (7%)", "in_PBEsol": {"missing_neighbours_per_period_beyond_the_terraces'": 4.0, "fall_in_the_step's_energy_by_relaxation_meV_per_period": 347, "slab": {"face": "(132)", "atoms": {"Si": 46, "Ni": 23}, "thickness_in_the_terrace's_layers": 5.8, "cell_ang": [[6.603, 0.0, 0.0], [-2.201, 8.236, 0.0], [0.0, 0.0, 27.9]], "upper_face's_atoms_that_lack_neighbours": ["Si at 2.09 5.04 21.78; 5 neighbours; moved by -0.11 +0.04 -0.10; bonds -2.5%", "Si at -0.01 0.90 21.72; 6 neighbours; moved by -0.01 +0.02 -0.15; bonds -1.8%", "Ni at 1.00 2.99 21.70; 5 neighbours; moved by -0.10 +0.05 -0.18; bonds -2.4%; d centre -2.48 eV", "Si at 1.11 7.25 21.16; 7 neighbours; moved by +0.00 -0.10 +0.00; bonds -0.2%", "Si at 5.42 3.22 21.11; 7 neighbours; moved by -0.09 -0.01 -0.05; bonds -1.1%", "Ni at 4.40 1.11 21.04; 6 neighbours; moved by +0.00 -0.06 -0.12; bonds -1.4%; d centre -2.87 eV", "Si at 4.33 5.47 20.61; 8 neighbours; moved by -0.07 -0.12 +0.17; bonds +1.4%", "Si at 2.18 1.41 20.57; 9 neighbours; moved by -0.02 -0.06 +0.13; bonds +0.8%", "Ni at -1.13 7.52 20.42; 7 neighbours; moved by -0.03 -0.13 -0.02; bonds +0.1%; d centre -3.07 eV"]}}}, {"ending": "the second, in which the atom with fewest neighbours is Si, with 5, and each period has 1 more Si atom than the crystal and its terraces would have", "step_energy_meV_per_period": {"r²SCAN+rVV10": 1320, "PBEsol": 1231, "RPBE": 1096, "LDA": 1273}, "step_energy_meV_per_ang": {"r²SCAN+rVV10": 200.5, "PBEsol": 186.4, "RPBE": 163.4, "LDA": 193.9}, "agreement": "The methods agree on its sign, and their range is 18% of their mean.", "step_energy_at_the_Ni-rich_limit_meV_per_period": {"r²SCAN+rVV10": 1591, "PBEsol": 1569, "RPBE": 1330, "LDA": 1618}, "step_energy_at_the_Si-rich_limit_meV_per_period": {"r²SCAN+rVV10": 1048, "PBEsol": 893, "RPBE": 861, "LDA": 928}, "changes_in_PBEsol's_energy_per_period_in_numerical_checks": {"a slab about 13 Å thick in place of 18": "-8 meV (1%)", "a k-mesh about 1.25 times as coarse each way": "+5 meV (0%)", "the two flat slabs of the nearest thicknesses in place of the line through all": "-23 meV (2%)"}, "trial_with_spin": "In r²SCAN+rVV10, on the relaxation's k-mesh and begun with 1 μB on each transition-metal atom, the thinner slab kept no moment over 0.05 μB.", "vicinal_face's_surface_energy_J_per_m2": {"r²SCAN+rVV10": 1.646, "PBEsol": 1.497, "RPBE": 1.141, "LDA": 1.566}, "vicinal_face's_work_function_eV": {"r²SCAN+rVV10": 4.86, "PBEsol": 4.76, "RPBE": 4.65, "LDA": 4.9}, "step_dipole_debye_per_period": {"r²SCAN+rVV10": -0.268, "PBEsol": -0.279, "RPBE": -0.253, "LDA": -0.287}, "change_in_PBEsol's_dipole_on_the_thinner_slab": "-0.031 debye (11%)", "in_PBEsol": {"missing_neighbours_per_period_beyond_the_terraces'": 4.0, "fall_in_the_step's_energy_by_relaxation_meV_per_period": 319, "slab": {"face": "(132)", "atoms": {"Si": 46, "Ni": 22}, "thickness_in_the_terrace's_layers": 5.5, "cell_ang": [[6.603, 0.0, 0.0], [-2.201, 8.236, 0.0], [0.0, 0.0, 28.6]], "upper_face's_atoms_that_lack_neighbours": ["Si at 1.63 1.83 22.37; 5 neighbours; moved by -0.02 +0.06 -0.22; bonds -2.7%", "Si at 4.91 0.07 21.76; 6 neighbours; moved by -0.04 +0.07 -0.10; bonds -1.1%", "Si at 0.50 4.22 21.75; 6 neighbours; moved by -0.05 +0.10 -0.12; bonds -2.5%", "Ni at -0.56 2.13 21.72; 6 neighbours; moved by -0.01 +0.07 -0.14; bonds -1.2%; d centre -2.84 eV", "Si at 3.78 2.37 21.26; 8 neighbours; moved by -0.07 +0.02 +0.12; bonds +0.1%", "Si at -0.57 6.38 21.13; 7 neighbours; moved by -0.02 -0.10 -0.01; bonds -0.6%", "Ni at 2.70 0.21 21.06; 7 neighbours; moved by -0.05 -0.08 -0.08; bonds -0.5%; d centre -3.13 eV", "Si at 2.65 4.65 20.60; 8 neighbours; moved by -0.10 -0.05 +0.18; bonds +1.1%", "Ni at 3.81 6.70 20.43; 7 neighbours; moved by -0.04 -0.06 +0.01; bonds +0.0%; d centre -3.14 eV"]}}}, {"ending": "the third, in which the atom with fewest neighbours is Ni, with 4, and each period has 1 fewer Si atom than the crystal and its terraces would have", "step_energy_meV_per_period": {"r²SCAN+rVV10": 1359, "PBEsol": 1406, "RPBE": 966, "LDA": 1488}, "step_energy_meV_per_ang": {"r²SCAN+rVV10": 206.4, "PBEsol": 212.9, "RPBE": 144.0, "LDA": 226.5}, "agreement": "The methods agree on its sign, and their range is 40% of their mean.", "step_energy_at_the_Ni-rich_limit_meV_per_period": {"r²SCAN+rVV10": 1088, "PBEsol": 1068, "RPBE": 731, "LDA": 1143}, "step_energy_at_the_Si-rich_limit_meV_per_period": {"r²SCAN+rVV10": 1631, "PBEsol": 1744, "RPBE": 1200, "LDA": 1833}, "changes_in_PBEsol's_energy_per_period_in_numerical_checks": {"a slab about 13 Å thick in place of 18": "-7 meV (0%)", "a k-mesh about 1.25 times as coarse each way": "+4 meV (0%)", "the two flat slabs of the nearest thicknesses in place of the line through all": "-39 meV (3%)"}, "trial_with_spin": "In r²SCAN+rVV10, on the relaxation's k-mesh and begun with 1 μB on each transition-metal atom, the thinner slab kept no moment over 0.05 μB.", "vicinal_face's_surface_energy_J_per_m2": {"r²SCAN+rVV10": 1.658, "PBEsol": 1.549, "RPBE": 1.104, "LDA": 1.63}, "vicinal_face's_work_function_eV": {"r²SCAN+rVV10": 4.65, "PBEsol": 4.58, "RPBE": 4.43, "LDA": 4.75}, "step_dipole_debye_per_period": {"r²SCAN+rVV10": 0.036, "PBEsol": -0.017, "RPBE": 0.075, "LDA": -0.08}, "change_in_PBEsol's_dipole_on_the_thinner_slab": "-0.066 debye", "in_PBEsol": {"missing_neighbours_per_period_beyond_the_terraces'": 4.0, "fall_in_the_step's_energy_by_relaxation_meV_per_period": 343, "slab": {"face": "(132)", "atoms": {"Ni": 24, "Si": 46}, "thickness_in_the_terrace's_layers": 6.0, "cell_ang": [[6.603, 0.0, 0.0], [-2.201, 8.236, 0.0], [0.0, 0.0, 28.6]], "upper_face's_atoms_that_lack_neighbours": ["Si at 1.57 1.67 22.43; 6 neighbours; moved by -0.08 -0.10 -0.15; bonds -1.7%", "Ni at 2.47 3.68 22.38; 4 neighbours; moved by -0.28 -0.14 -0.21; bonds -4.8%; d centre -2.29 eV", "Si at 0.37 4.21 21.79; 7 neighbours; moved by -0.18 +0.09 -0.08; bonds -0.8%", "Si at 4.89 0.04 21.77; 6 neighbours; moved by -0.06 +0.04 -0.09; bonds -1.6%", "Ni at -0.60 2.07 21.75; 6 neighbours; moved by -0.05 +0.01 -0.12; bonds -1.6%; d centre -2.85 eV", "Si at 3.79 2.29 21.22; 9 neighbours; moved by -0.06 -0.07 +0.08; bonds -0.1%", "Si at -0.60 6.37 21.14; 7 neighbours; moved by -0.05 -0.10 +0.00; bonds -0.8%", "Ni at 2.68 0.18 21.06; 7 neighbours; moved by -0.08 -0.11 -0.08; bonds -1.0%; d centre -3.21 eV", "Si at 2.65 4.71 20.44; 9 neighbours; moved by -0.10 +0.00 +0.01; bonds -0.1%", "Ni at 3.80 6.73 20.41; 7 neighbours; moved by -0.05 -0.04 -0.02; bonds -0.6%; d centre -3.22 eV"]}}}], "terrace's_surface_energy_J_per_m2": {"r²SCAN+rVV10": 1.356, "PBEsol": 1.226, "RPBE": 0.894, "LDA": 1.282}, "terrace's_work_function_eV": {"r²SCAN+rVV10": 4.68, "PBEsol": 4.57, "RPBE": 4.48, "LDA": 4.7}, "crystal's_formation_energy_eV_per_formula_unit": {"r²SCAN+rVV10": -1.09, "PBEsol": -1.35, "RPBE": -0.94, "LDA": -1.38}, "bulk_lattices_ang": {"r²SCAN+rVV10": {"a": 5.376}, "PBEsol": {"a": 5.392}, "RPBE": {"a": 5.476}, "LDA": {"a": 5.363}}, "doubts": ["Some of these results are doubtful; see the notes after them."], "notes_on_the_results": {"doubts": ["Of the third ending: The thinner slab moves PBEsol's dipole of -0.017 debye by 0.066, so the dipoles are only rough."]}, "run_times": ["r²SCAN+rVV10 fit of a bulk lattice, in VASP, 3 runs (1 to 3 atoms): 257 to 470 s each on 16 vCPUs (AMD EPYC).", "PBEsol fit of a bulk lattice, in VASP, 3 runs (1 to 3 atoms): 43 to 123 s each on 16 vCPUs (AMD EPYC).", "RPBE fit of a bulk lattice, in VASP, 3 runs (1 to 3 atoms): 58 to 82 s each on 16 vCPUs (AMD EPYC, Intel Xeon).", "LDA fit of a bulk lattice, in VASP, 3 runs (1 to 3 atoms): 60 to 122 s each on 16 vCPUs (AMD EPYC, Intel Xeon).", "PBEsol relaxation of a slab, in VASP, 6 runs (49 to 70 atoms): 606 to 2,677 s each on 32 vCPUs (AMD EPYC, Intel Xeon).", "r²SCAN+rVV10 single point of a slab, in VASP, 6 runs (49 to 70 atoms): 450 to 6,149 s each on 32 vCPUs (AMD EPYC, Intel Xeon).", "PBEsol relaxation of a slab, in VASP, 6 runs (9 to 24 atoms): 129 to 945 s each on 16 vCPUs (AMD EPYC).", "r²SCAN+rVV10 single point of a slab, in VASP, 7 runs (9 to 24 atoms): 321 to 1,868 s each on 16 vCPUs (AMD EPYC, Intel Xeon).", "PBEsol single point of a slab, in VASP, 9 runs (49 to 70 atoms): 1,282 to 3,108 s each on 32 vCPUs (AMD EPYC, Intel Xeon).", "PBEsol single point of a slab, in VASP, 6 runs (9 to 24 atoms): 83 to 506 s each on 16 vCPUs (AMD EPYC, Intel Xeon).", "RPBE single point of a slab, in VASP, 3 runs (68 to 70 atoms): 2,392 to 2,579 s each on 32 vCPUs (AMD EPYC, Intel Xeon).", "RPBE single point of a slab, in VASP, 6 runs (9 to 24 atoms): 113 to 579 s each on 16 vCPUs (AMD EPYC, Intel Xeon).", "LDA single point of a slab, in VASP, 3 runs (68 to 70 atoms): 2,133 to 4,491 s each on 32 vCPUs (AMD EPYC).", "LDA single point of a slab, in VASP, 6 runs (9 to 24 atoms): 104 to 566 s each on 16 vCPUs (AMD EPYC)."]}